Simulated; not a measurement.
{"formula": "CsRb2PdF5", "space_group": "P4/mbm", "property": "Seebeck coefficient against doping and temperature", "of": {"carriers": "holes"}, "method": {"name": "Boltzmann equation at a constant relaxation time, on HSE06's bands with spin–orbit coupling, as our own script fitted them to its levels and r²SCAN's", "program": "The DFT code and BoltzTraP2 26.3.1", "known_error": "In our only tests with gaps over 1 eV in r²SCAN, on three oxides and TiCoSb, whose gaps reach 2.2 eV, it fell short of all 14 measured coefficients, typically by a third."}, "notes": ["BoltzTraP2 interpolated the bands from 20 k-points that symmetry leaves distinct, and misses further points near the edges by about 1 meV.", "Each mass is that of one parabolic band with as many holes and the same conductivity or Seebeck coefficient.", "The values without an axis are for grains of all orientations side by side.", "While one sign of carrier conducts, the coefficient depends on how the relaxation time changes with energy, and not on its length. The second set of values has scattering in proportion to the density of states, which in doped crystals missed measurements by more, nearly always falling short, and sometimes had the wrong sign.", "Doping only moves the Fermi level in the static crystal's bands, which is crude at 10²¹ per cm³. Phonon drag and polarons are left out, and whether the crystal can be so doped or so heated isn't calculated.", "The remaining notes are on the crystal's structure and ground state.", "In our tests on compounds of Rh, Ir, Pd, Pt or Au with oxygen or a halogen, the gap in r²SCAN was typically 30 to 50% narrower than HSE06's, which may itself be too wide."], "caution": "Some of these results are doubtful; see the notes after them.", "values": {"net_doping_per_cm3": [1e+18, 1e+19, 1e+20, 1e+21], "seebeck_coefficient_microvolt_per_K": {"300 K": [797, 598, 400, 202], "600 K": [840, 642, 443, 243], "900 K": [858, 661, 462, 262]}, "seebeck_coefficient_with_scattering_by_density_of_states_microvolt_per_K": {"300 K": [735, 537, 339, 148], "600 K": [822, 624, 426, 228], "900 K": [855, 658, 460, 261]}, "seebeck_coefficient_by_axis_microvolt_per_K": {"a": {"300 K": [797, 599, 401, 202], "600 K": [839, 641, 442, 242], "900 K": [856, 658, 459, 259]}, "c": {"300 K": [790, 592, 394, 201], "600 K": [849, 651, 453, 254], "900 K": [879, 688, 490, 291]}}, "conductivity_over_relaxation_time_1e18_per_ohm_m_s": {"300 K": [0.0009, 0.0089, 0.088, 0.78], "600 K": [0.00039, 0.0039, 0.039, 0.36], "900 K": [0.00025, 0.0025, 0.025, 0.24]}, "conductivity_over_relaxation_time_by_axis_1e18_per_ohm_m_s": {"a": {"300 K": [0.0012, 0.012, 0.12, 1.1], "600 K": [0.00054, 0.0054, 0.054, 0.5], "900 K": [0.00035, 0.0035, 0.034, 0.33]}, "c": {"300 K": [0.00023, 0.0023, 0.022, 0.19], "600 K": [0.0001, 0.001, 0.01, 0.095], "900 K": [7e-05, 0.0007, 0.007, 0.067]}}, "fermi_level_below_the_valence_band_top_eV": {"300 K": [-0.2, -0.14, -0.08, -0.01], "600 K": [-0.45, -0.33, -0.21, -0.09], "900 K": [-0.7, -0.53, -0.35, -0.16]}, "conductivity_mass_in_electron_masses": {"300 K": [31, 31, 32, 36], "600 K": [72, 72, 72, 77], "900 K": [110, 110, 110, 120]}, "seebeck_mass_in_electron_masses": {"300 K": [10, 10, 10, 9.8], "600 K": [7.3, 7.3, 7.3, 6.9], "900 K": [5.6, 5.7, 5.6, 5.4]}, "highest_power_factor_over_relaxation_time_1e10_W_per_m_K2_s": {"300 K": 3.2, "600 K": 2.2, "900 K": 1.6}, "doping_at_that_power_factor_per_cm3": {"300 K": 1e+21, "600 K": 1e+21, "900 K": 1e+21}, "seebeck_coefficient_at_that_power_factor_microvolt_per_K": {"300 K": 202, "600 K": 243, "900 K": 262}, "gap_of_these_bands_eV": 4.59}, "structure": {"cell": {"a": 7.552, "c": 6.399}, "sites": [["Cs", "2a", 0, 0, 0], ["Rb", "4h", 0.1749, 0.6749, 0.5], ["Pd", "2d", 0, 0.5, 0], ["F", "2b", 0, 0, 0.5], ["F", "8k", 0.3697, 0.8697, 0.2163]], "relaxed_in": "r²SCAN", "starting_structure": "a calculated one from the Materials Project"}, "ground_state": {"method": "r²SCAN", "program": "dft", "energy_above_hull_meV_per_atom": 0, "magnetic_order": "none"}, "notes_on_the_results": {"notes": ["The holes are so heavy that they may hop rather than move in bands, which the calculation assumes.", "The bands are r²SCAN's, corrected by a fit to HSE06's own levels at 20 k-points. Near the edges the fit misses a point that is left out of it by about 4 meV, on average.", "The bands have a gap of 4.59 eV, against a gap of 2.67 eV in r²SCAN with spin–orbit coupling.", "Within 0.3 eV of their top, the valence bands have maxima at A (one valley, shared by 2 bands, 0.01 eV lower) and at R (one valley, shared by 2 bands, 0.08 eV lower). Valleys with a barrier of under 15 meV between them count as one.", "The highest power factor is sought among the dopings of 10¹⁷ to 10²¹ per cm³ that give the coefficient the carriers' own sign, and leave the Fermi level within 0.5 eV of the gap. At 300, 600 and 900 K it is still rising at one of those limits."]}, "run_times": {"this_property": ["r²SCAN+SOC single point with band energies, 4 runs (18 atoms, 36 k-points): from 16 s (bands at 8 k-points) to 34 s (bands at 28 k-points) on 16 vCPUs (Intel Xeon), summing to 92 s.", "Gaussian-process model of a hybrid's correction to the bands, 3 runs: 2 s each on 4 vCPUs (AMD EPYC), summing to 6 s.", "HSE06+SOC single point with band energies, 2 runs (18 atoms, 3×3×3 k-mesh, bands at 7 k-points, light settings): 98 s to 2.1 min each on 32 vCPUs (Intel Xeon).", "BoltzTraP2, band interpolation and Boltzmann transport (18 atoms, 16 bands, 20 irreducible k-points): 5 s on 4 vCPUs (AMD EPYC).", "BoltzTraP2, band interpolation and search for valleys (18 atoms, 16 bands, 20 irreducible k-points): 2 s on 4 vCPUs (AMD EPYC).", "Together these used 2.4 vCPU-hours."]}}